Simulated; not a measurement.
{"formula": "CdP2", "space_group": "P4_32_12", "property": "formation and cohesive energy", "units": {"formation energy": "eV per atom", "cohesive energy": "eV per atom"}, "notes": ["These energies are for 0 K, without zero-point motion, and without spin–orbit coupling unless their method names it.", "The starting structure is a calculated one from the Materials Project, with 24 atoms in the primitive cell.", "A method without structure_from relaxed the crystal itself. Its time sums all of its runs on this crystal, with any search of magnetic orders. A method with structure_from starts from that ground state, whose runs its time leaves out, and so does one with relaxed_again_from, which then relaxes the crystal by its own method. Runs on elements and free atoms, which many crystals share, are mostly left out too. Machines differ, so like runs' times can differ severalfold. K-points are counted before symmetry."], "calculated": {"the local density approximation": [{"method": "LDA", "program": "dft", "notes": ["Its PAW files were made for PBE, and in tests two programs' LDA formation energies typically differed by 0.01 eV per atom, and by 0.02 in oxides."], "values": {"formation energy": -0.121}, "vCPU_hours": 0.26, "longest_run": "LDA single point with band energies (24 atoms, 18 k-points, bands at 25 k-points): 49 s on 4 vCPUs (AMD EPYC)"}], "GGAs": [{"method": "BLYP", "program": "dft", "values": {"formation energy": -0.188}, "vCPU_hours": 0.34, "longest_run": "BLYP relaxation (24 atoms, 18 k-points, 6 steps): 70 s on 4 vCPUs (AMD EPYC)"}, {"method": "PBE", "program": "dft", "values": {"formation energy": -0.16}, "vCPU_hours": 0.29, "longest_run": "PBE single point with band energies (24 atoms, 18 k-points, bands at 24 k-points): 54 s on 4 vCPUs (AMD EPYC)"}, {"method": "PBEsol", "program": "dft", "values": {"formation energy": -0.125}, "vCPU_hours": 0.26, "longest_run": "PBEsol single point with band energies (24 atoms, 18 k-points, bands at 25 k-points): 51 s on 4 vCPUs (AMD EPYC)"}, {"method": "revPBE", "program": "dft", "values": {"formation energy": -0.159}, "vCPU_hours": 0.44, "longest_run": "revPBE single point with band energies (24 atoms, 18 k-points, bands at 22 k-points): 53 s on 4 vCPUs (AMD EPYC)"}, {"method": "RPBE", "program": "dft", "values": {"formation energy": -0.16}, "vCPU_hours": 0.64, "longest_run": "RPBE relaxation (24 atoms, 18 k-points, 6 steps): 71 s on 4 vCPUs (AMD EPYC)"}], "GGAs with dispersion forces": [{"method": "PBE+D3", "program": "dft", "values": {"formation energy": -0.1}, "vCPU_hours": 0.25, "longest_run": "PBE+D3 relaxation (24 atoms, 18 k-points, 6 steps): 52 s on 4 vCPUs (AMD EPYC)"}, {"method": "revPBE+D3", "program": "dft", "values": {"formation energy": -0.036}, "vCPU_hours": 0.19, "longest_run": "revPBE+D3 relaxation (24 atoms, 18 k-points, 5 steps): 50 s on 4 vCPUs (AMD EPYC)"}], "meta-GGAs": [{"method": "r²SCAN", "program": "dft", "values": {"formation energy": -0.203, "cohesive energy": 2.82}, "vCPU_hours": 0.39, "longest_run": "r²SCAN relaxation (24 atoms, 18 k-points, 5 steps): 62 s on 4 vCPUs (AMD EPYC)"}, {"method": "r²SCAN+D3", "program": "dft", "values": {"formation energy": -0.184}, "vCPU_hours": 0.39, "longest_run": "r²SCAN+D3 relaxation (24 atoms, 18 k-points, 5 steps): 87 s on 4 vCPUs (AMD EPYC)"}, {"method": "r²SCAN+D4", "program": "dft", "values": {"formation energy": -0.192}, "vCPU_hours": 0.39, "longest_run": "r²SCAN+D4 relaxation (24 atoms, 18 k-points, 5 steps): 72 s on 4 vCPUs (AMD EPYC)"}, {"method": "r²SCAN+rVV10", "program": "dft", "values": {"formation energy": -0.177, "cohesive energy": 2.98}, "vCPU_hours": 0.65, "longest_run": "r²SCAN+rVV10 single point (24 atoms, 18 k-points, spin-polarised): 72 s on 4 vCPUs (AMD EPYC)"}], "hybrid functionals": [{"method": "B3LYP", "program": "dft", "values": {"formation energy": -0.236}, "vCPU_hours": 3.2, "longest_run": "B3LYP relaxation (24 atoms, 16 k-points, 5 steps): 5.2 min on 16 vCPUs (AMD EPYC)"}, {"method": "HSE06", "program": "dft", "values": {"formation energy": -0.198}, "vCPU_hours": 2.1, "longest_run": "HSE06 relaxation (24 atoms, 16 k-points, 4 steps): 4.4 min on 16 vCPUs (AMD EPYC)"}, {"method": "HSE06+D3", "program": "dft", "values": {"formation energy": -0.134}, "vCPU_hours": 3.0, "longest_run": "HSE06+D3 relaxation (24 atoms, 16 k-points, 5 steps): 5.8 min on 16 vCPUs (AMD EPYC)"}, {"method": "HSEsol", "program": "dft", "values": {"formation energy": -0.176}, "vCPU_hours": 3.4, "longest_run": "HSEsol relaxation (24 atoms, 16 k-points, 4 steps): 7.9 min on 16 vCPUs (AMD EPYC)"}, {"method": "PBE0", "program": "dft", "values": {"formation energy": -0.203}, "vCPU_hours": 2.0, "longest_run": "PBE0 relaxation (24 atoms, 16 k-points, 4 steps): 3.6 min on 16 vCPUs (AMD EPYC)"}, {"method": "r²SCAN0", "program": "dft", "values": {"formation energy": -0.233}, "vCPU_hours": 2.3, "longest_run": "r²SCAN0 relaxation (24 atoms, 16 k-points, 4 steps): 4.2 min on 16 vCPUs (AMD EPYC)"}, {"method": "r²SCANh", "program": "dft", "values": {"formation energy": -0.216}, "vCPU_hours": 3.3, "longest_run": "r²SCANh relaxation (24 atoms, 16 k-points, 4 steps): 7.4 min on 16 vCPUs (AMD EPYC)"}]}, "notes_on_the_results": {"notes_on_several_methods": [{"methods": "all", "note": "Its formation energy is from hcp Cd (space group P6_3/mmc) and black P (space group Cmce; measured enthalpies usually start from red P or else from white P, which lies higher)."}]}}